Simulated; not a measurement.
{"formula": "K2LiTa6O12(PO4)3", "space_group": "P1", "property": "relaxed structure and formation energy", "method": {"name": "r²SCAN", "program": "dft", "known_error": "On oxides and halides in our tests, it missed measured formation enthalpies by 0.07 eV per atom and volumes by 1% on average. Its competing phases and elements may have used any of our builds. Put on one zero, their energies agreed within 0.13 meV per atom in nine of ten, but about one magnetic run in fifty ended in another state."}, "notes": ["The values with spin–orbit coupling rest on a further run, with no atom moved. All the others leave it out.", "The hull is built from a list of measured and predicted phases of these elements, in the same method. Most of those were relaxed by a learned potential and then loosely by DFT, which in a few left the potential's cell as it was.", "In our tests the cohesive energies of 22 transition metals missed by 0.4 eV per atom on average, and a compound carries its elements' errors in proportion.", "A label such as K1 counts that element's sites, in the structure's order.", "Our list of phases has no other structure of this formula, so none was compared.", "In a wide-gap oxide of Ti, V, Nb, Ta, Mo or W, the gap in r²SCAN is typically 0 to 15% below the measured edge of absorption, by our tests."], "caution": "Some of these results are doubtful; see the notes after them.", "structure": {"cell": {"a": 8.404, "b": 8.4, "c": 8.402, "alpha": 103.83, "beta": 104.23, "gamma": 104.13}, "sites": [["K", "1a", 0.0482, 0.017, 0.0341], ["K", "1a", 0.466, 0.5378, 0.5286], ["Li", "1a", 0.293, 0.9923, 0.6729], ["Ta", "1a", 0.0551, 0.559, 0.1206], ["Ta", "1a", 0.3592, 0.3739, 0.9314], ["Ta", "1a", 0.5488, 0.0535, 0.059], ["Ta", "1a", 0.6737, 0.2437, 0.7378], ["Ta", "1a", 0.743, 0.7551, 0.2487], ["Ta", "1a", 0.8659, 0.4359, 0.4399], ["P", "1a", 0.2037, 0.6787, 0.8108], ["P", "1a", 0.4285, 0.8979, 0.3622], ["P", "1a", 0.9799, 0.1261, 0.589], ["O", "1a", 0.0153, 0.464, 0.2919], ["O", "1a", 0.0582, 0.6321, 0.6396], ["O", "1a", 0.1273, 0.6961, 0.9592], ["O", "1a", 0.1539, 0.1515, 0.7229], ["O", "1a", 0.1941, 0.4201, 0.0473], ["O", "1a", 0.2603, 0.7492, 0.3195], ["O", "1a", 0.2943, 0.5405, 0.798], ["O", "1a", 0.3336, 0.8558, 0.8389], ["O", "1a", 0.3881, 0.1914, 0.0169], ["O", "1a", 0.411, 0.9832, 0.2193], ["O", "1a", 0.4572, 0.0306, 0.5371], ["O", "1a", 0.4896, 0.3279, 0.767], ["O", "1a", 0.5516, 0.5531, 0.0906], ["O", "1a", 0.5774, 0.822, 0.3803], ["O", "1a", 0.6312, 0.0887, 0.8779], ["O", "1a", 0.6705, 0.8947, 0.1096], ["O", "1a", 0.7084, 0.2447, 0.2398], ["O", "1a", 0.7211, 0.3647, 0.5764], ["O", "1a", 0.7669, 0.6052, 0.3978], ["O", "1a", 0.839, 0.1129, 0.6761], ["O", "1a", 0.8529, 0.4066, 0.9312], ["O", "1a", 0.9163, 0.7185, 0.1547], ["O", "1a", 0.9347, 0.9569, 0.442], ["O", "1a", 0.9991, 0.2764, 0.5153]], "relaxed_in": "r²SCAN", "before_relaxation": {"source": "a calculated one from the Materials Project", "space_group": "P1", "cell": {"a": 8.472, "b": 8.481, "c": 8.482, "alpha": 104.03, "beta": 104.14, "gamma": 104.13}, "sites": [["K", "1a", 0, 0, 0], ["K", "1a", 0.4075, 0.4878, 0.4869], ["Li", "1a", 0.2704, 0.967, 0.6512], ["Ta", "1a", 0.0552, 0.5614, 0.1222], ["Ta", "1a", 0.3582, 0.3725, 0.9323], ["Ta", "1a", 0.549, 0.0531, 0.0581], ["Ta", "1a", 0.6744, 0.2443, 0.7384], ["Ta", "1a", 0.7412, 0.7546, 0.2496], ["Ta", "1a", 0.8652, 0.4368, 0.4399], ["P", "1a", 0.2032, 0.6763, 0.8101], ["P", "1a", 0.4277, 0.9003, 0.3616], ["P", "1a", 0.9792, 0.1246, 0.5855], ["O", "1a", 0.0186, 0.4667, 0.2949], ["O", "1a", 0.0628, 0.6371, 0.6372], ["O", "1a", 0.1237, 0.6938, 0.9561], ["O", "1a", 0.1526, 0.1533, 0.7231], ["O", "1a", 0.203, 0.4278, 0.0584], ["O", "1a", 0.2565, 0.7575, 0.3244], ["O", "1a", 0.2862, 0.5324, 0.7946], ["O", "1a", 0.3385, 0.8512, 0.8408], ["O", "1a", 0.3878, 0.19, 0.0154], ["O", "1a", 0.4127, 0.9824, 0.2175], ["O", "1a", 0.4587, 0.0363, 0.5358], ["O", "1a", 0.4932, 0.3303, 0.7705], ["O", "1a", 0.5516, 0.5545, 0.0887], ["O", "1a", 0.5727, 0.819, 0.3771], ["O", "1a", 0.6355, 0.0887, 0.8791], ["O", "1a", 0.678, 0.9015, 0.1155], ["O", "1a", 0.7052, 0.2485, 0.2402], ["O", "1a", 0.729, 0.3707, 0.5836], ["O", "1a", 0.7673, 0.6056, 0.3972], ["O", "1a", 0.8366, 0.1112, 0.6701], ["O", "1a", 0.8579, 0.401, 0.9342], ["O", "1a", 0.9123, 0.7153, 0.152], ["O", "1a", 0.94, 0.9526, 0.4444], ["O", "1a", 0.9963, 0.2709, 0.5068]]}}, "values": {"formation_energy_eV_per_atom": -2.878, "energy_above_hull_meV_per_atom": 0, "cohesive_energy_eV_per_atom": 6.47, "band_gap_eV": 3.66, "gap_is_direct": false, "least_direct_gap_eV": 3.71, "density_g_per_cm3": 5.18, "volume_Å3_per_atom": 14.68, "magnetic_order": "none", "formation_energy_with_spin_orbit_eV_per_atom": -2.876, "band_gap_with_spin_orbit_eV": 3.61, "least_direct_gap_with_spin_orbit_eV": 3.67, "dimensions_of_bonding": 3, "is_polar": true, "nearest_neighbours_Å": {"P–O": 1.53, "Ta–O": 1.86, "Li–O": 2.01, "K–O": 2.87}, "neighbours": {"K1": "9 O at 2.89 to 3.57 Å [1 more O at 3.68 Å]", "K2": "6 O at 2.87 to 3.27 Å [1 more O at 3.64 Å]", "Li": "6 O (3 at 2.01 to 2.02 and 3 at 2.71 to 2.77 Å) [3 more O at 3.05 to 3.09 Å]", "Ta1, Ta2, Ta3, Ta4, Ta5 and Ta6": "6 O at 1.86 to 2.22 Å [TaO₆ octahedron, uneven bonds, angles 80 to 99°]", "P1, P2 and P3": "4 O at 1.53 to 1.54 Å", "O1 and O15": "2 Ta at 1.86 to 1.99 Å (144 to 146° apart)", "O2, O23 and O24": "1 P at 1.53 Å and 1 Ta at 2.04 to 2.06 Å (P–O–Ta 141 to 147°)", "O3, O7, O10 and O14": "1 P at 1.53 Å, 1 Ta at 2.08 Å (P–O–Ta 138 to 141°) and 1 K at 2.89 to 3.18 Å", "O4": "1 P at 1.54 Å, 1 Li at 2.02 Å, 1 Ta at 2.22 Å and 1 K at 3.31 Å", "O5, O9, O19 and O22": "2 Ta at 1.87 to 2.00 Å (142 to 152° apart) and 1 K at 2.93 to 3.27 Å", "O6 and O20": "1 P at 1.53 to 1.54 Å, 1 Ta at 2.06 to 2.07 Å (P–O–Ta 140 to 144°) and 1 K at 3.27 to 3.47 Å", "O8 and O11": "1 P at 1.54 Å, 1 Li at 2.01 to 2.02 Å and 1 Ta at 2.20 to 2.21 Å", "O12": "2 Ta at 1.89 and 1.99 Å (142° apart), 1 Li at 2.71 Å and 1 K at 2.97 Å", "O13, O17 and O21": "2 Ta at 1.86 to 1.94 Å (173 to 175° apart)", "O16": "2 Ta at 1.93 and 1.94 Å (152° apart) and 1 K at 3.35 Å", "O18": "2 Ta at 1.94 and 1.95 Å (150° apart) and 1 K at 2.87 Å"}, "shortest_distances_of_other_pairs_Å": {"Li–P": 3.1, "Li–Ta": 3.21, "Ta–Ta": 3.66, "K–P": 3.67, "K–Ta": 3.86}, "lowest_mixture_of_other_formulas": [{"formula": "TaO(PO4)", "space_group": "Pnma", "share_of_atoms": 0.389, "formation_energy_eV_per_atom": -2.812, "structure_is_from": "the Materials Project"}, {"formula": "K2Ta4O11", "space_group": "R-3c", "share_of_atoms": 0.315, "formation_energy_eV_per_atom": -3.022, "structure_is_from": "the Materials Project"}, {"formula": "KTa2O4(PO4)", "space_group": "R3", "share_of_atoms": 0.222, "formation_energy_eV_per_atom": -2.87, "structure_is_from": "the Materials Project"}, {"formula": "Li3PO4", "space_group": "Pmn2_1", "share_of_atoms": 0.074, "formation_energy_eV_per_atom": -2.588, "structure_is_from": "the Materials Project"}], "energy_above_that_mixture_meV_per_atom": -4}, "notes_on_the_results": {"notes": ["DFT reaches this structure both by itself and after a learned potential has taken the relaxation's first steps. No distortion of lower symmetry was looked for, except any that an order of spins or orbitals brings, so the crystal may be unstable against one.", "The crystal's relaxation moved far from the starting structure.", "Through its 6 O, Li shares faces with 3 Ta, and corners with 3 P. Through their 6 O, Ta1, Ta5 and Ta6 each share corners with 4 Ta (Ta–O–Ta 142 to 175°) and 2 P. Through their 6 O, Ta2 to Ta4 each share a face with 1 Li, and corners with 4 Ta (Ta–O–Ta 142 to 175°) and 2 P. Through its 4 O, each P shares corners with 1 Li and 4 Ta. That count leaves out K.", "The formation energy is relative to bcc K, bcc Li, bcc Ta, black P (measured enthalpies usually start from red P or else from white P, which lies higher) and O₂ molecules.", "No moments survive from a start with parallel spins.", "The band gap is indirect, from the zone-boundary point k = (−0.5, 0.5, 0.5) to the zone-boundary point k = (0.5, 0, 0). The least direct gap lies at the zone-boundary point k = (0, 0.5, 0). Here k is in the reciprocal axes of the conventional cell."]}, "run_times": {"relaxation_and_ground_state": ["The learned potential PET-MAD, first guess at the structure, which DFT may not use (36 atoms): 23 s on 4 vCPUs (Intel Xeon).", "r²SCAN single point, 2 runs (36 atoms): 4 s (3×3×3 k-mesh, spin-polarised) and 4 s (96 k-points) on one H100 GPU.", "r²SCAN single point (36 atoms, 3×3×3 k-mesh, spin-polarised): 62 s on 16 vCPUs (Intel Xeon).", "r²SCAN relaxation, 2 runs (36 atoms): 29 s (18 k-points, 9 steps) and 37 s (3×3×3 k-mesh, 10 steps) on 16 vCPUs (AMD EPYC).", "r²SCAN single point with band energies, 2 runs (36 atoms, 3×3×3 k-mesh): 54 s (bands at 93 k-points) and 58 s (bands at 52 k-points) on 16 vCPUs (Intel Xeon).", "r²SCAN single point (36 atoms, 18 k-points): 13 s on 16 vCPUs (Intel Xeon).", "r²SCAN+SOC single point with band energies (36 atoms, 18 k-points, bands at 11 k-points): 98 s on 16 vCPUs (Intel Xeon).", "Together these used 95 vCPU-minutes and 8 s of an H100."]}}